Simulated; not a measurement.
{"formula": "ZnPdScO4", "space_group": "C2/c", "property": "orbital make-up of the electronic states", "method": {"name": "r²SCAN, with Löwdin's projections of the states", "program": "our DFT code", "known_error": "In our tests on 61 crystals, our DFT code and VASP agreed within 0.05 eV on a centre and 1 point on a share nine times in ten, but another choice of orbitals often changes a share by 10 to 60% of itself, and typically moves a centre by 0.1 eV, or by 0.3 for an early metal's d and 0.7 for a metal's p."}, "notes": ["Our DFT code projects the states on free atoms' orbitals, made orthogonal by Löwdin's method, and our own script averages over energy, so counts and shares are approximate.", "A shell's centre is the mean energy of the middle 80% of its filled states, over all its element's atoms, and its marks are the means around their 10% and 90% points. Its count includes its share of the bonds, so a formally empty shell has one too.", "What a shell has below the lowest energy that is counted, as in the 2s bands of N, O and F, is left out, so its count can be short.", "In our tests against measurement (in arXiv:1505.05245 and arXiv:2007.11150), r²SCAN put the d states of Zn and Cd 1.6 to 3.2 eV too high.", "Energies are from the valence-band top, and states are counted down to −12 eV, or −17 for Zn 3d. A shell may have gaps between its marks, so its centre is a mean and needn't be a level. Weight in a distant band can pull a mark far out, and the centre too.", "The shares of the highest filled and the lowest empty state are means over any states that are degenerate with them. Those within 0.3 eV can differ, since a flatter band nearby can outweigh that state.", "The rest of the states lies in shells that aren't named, such as most elements' outer s, or in no orbital, as between the atoms. Most metals' empty p shells aren't projected on, so their neighbours' counts and shares take in part of that weight.", "The d shell of Sc is wide enough to take in part of the neighbours' states, so its weight in the filled states can be too high.", "The remaining notes are on the crystal's structure and ground state.", "r²SCAN can choose the wrong magnetic order, or give one to a crystal that really has none."], "caution": "The crystal's structure or ground state is in some doubt; see the notes after the results.", "values": {"filled_shells": {"Zn 3d": {"electrons_per_atom": 9.9, "centre_eV": -5.63, "lower_mark_eV": -6.6, "upper_mark_eV": -3.5}, "Pd 4d": {"electrons_per_atom": 8.2, "centre_eV": -3.48, "lower_mark_eV": -6.3, "upper_mark_eV": -1.1}, "Sc 3d": {"electrons_per_atom": 1.2, "centre_eV": -4.23, "lower_mark_eV": -6.4, "upper_mark_eV": -2.2}, "O 2p": {"electrons_per_atom": 5.0, "centre_eV": -3.89, "lower_mark_eV": -6.4, "upper_mark_eV": -1.6}}, "shares_within_0.3_eV_of_the_valence_band_top_percent": {"O 2p": 51, "Pd 4d": 41, "Sc 3d": 2, "Zn 3d": 1, "the rest": 5}, "shares_within_0.3_eV_of_the_conduction_band_bottom_percent": {"Pd 4d": 53, "O 2p": 31, "Sc 3d": 1, "Zn 3d": 1, "the rest": 15}, "shares_of_the_highest_filled_state_percent": {"O 2p": 55, "Pd 4d": 38, "Sc 3d": 2, "Zn 3d": 1, "the rest": 4}, "shares_of_the_lowest_empty_state_percent": {"Pd 4d": 55, "O 2p": 26, "Sc 3d": 1, "Zn 3d": 1, "the rest": 17}}, "structure": {"cell": {"a": 8.584, "b": 8.464, "c": 6.197, "beta": 133.33}, "sites": [["Zn", "4e", 0, 0.3649, 0.25], ["Pd", "4a", 0, 0, 0], ["Sc", "4c", 0.25, 0.25, 0], ["O", "8f", 0.0088, 0.2414, 0.5293], ["O", "8f", 0.2434, 0.0029, 0.0103]], "relaxed_in": "r²SCAN", "starting_structure": "a calculated one from the Alexandria database"}, "ground_state": {"method": "r²SCAN", "program": "our DFT code", "energy_above_hull_meV_per_atom": 84, "magnetic_order": "antiferromagnetic"}, "notes_on_the_results": {"notes": ["The remaining notes are on the crystal's structure and ground state.", "The crystal's relaxation began in space group Imma with 14 atoms in the primitive cell, and didn't keep that symmetry.", "Without a U, the gap in r²SCAN of a compound with moments on an open d shell can be several times too narrow."]}, "run_times": {"this_property": ["Our DFT code, r²SCAN single point with density of states (28 atoms, 100 k-points, 567-point k-mesh for the density of states, spin-polarised): 2.4 min on 16 vCPUs (AMD EPYC)."]}}